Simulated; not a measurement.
{"formula": "EuAlTeO6", "space_group": "P312", "property": "Bader charges", "method": {"name": "r²SCAN, with Bader's analysis of the density", "program": "our DFT code", "known_error": "In our tests on over 100 crystals, our DFT code's and VASP's mean charges of an element differed by 0.01 e in the median, and by about 0.3 e at most, in perchlorates, where our DFT code's match a calculation with all the electrons."}, "notes": ["A Bader charge is not an oxidation state: in a salt it's usually smaller, and in an alloy it also counts how the atoms share the space.", "Our own script averages the atoms' charges, and gives any maximum of the density on a bond between two like atoms of a non-metal or metalloid to those atoms.", "The values leave out spin–orbit coupling.", "The remaining notes are on the crystal's structure and ground state.", "r²SCAN puts Eu's filled 4f levels too high, which narrows the gap of a compound of divalent Eu or closes it, and its volume can be 5% too small. It also binds trivalent Eu too weakly, by about 0.6 eV for each Eu atom beyond its usual error, in our test against measurement.", "Beside the open 4f shell of trivalent Ce, Eu or Yb, the gap in r²SCAN usually opens at the 4f levels, and was 4 to 8 times too narrow in our tests on five oxides.", "r²SCAN can choose the wrong magnetic order, or give one to a crystal that really has none."], "caution": "The crystal's structure or ground state is in some doubt; see the notes after the results.", "structure": {"cell": {"a": 5.038, "c": 5.022}, "sites": [["Eu", "1a", 0, 0, 0], ["Al", "1d", "1/3", "2/3", 0.5], ["Te", "1f", "2/3", "1/3", 0.5], ["O", "6l", 0.002, 0.3706, 0.7113]], "relaxed_in": "r²SCAN", "starting_structure": "a calculated one from the Alexandria database"}, "values": {"mean_charges_e": {"Eu": 2.24, "Al": 2.59, "Te": 3.46, "O": -1.38}, "mean_basin_volumes_Å3": {"Eu": 15.6, "Al": 3.2, "Te": 8.3, "O": 13.9}}, "ground_state": {"method": "r²SCAN", "program": "our DFT code", "energy_above_hull_meV_per_atom": 0, "magnetic_order": "ferromagnetic", "kind_of_order_is_decided_in_this_method": false}, "notes_on_the_results": {"notes": ["The remaining notes are on the crystal's structure and ground state.", "Its Eu has a moment of about 6 μB, which marks it as trivalent, or nearly so. The real trivalent ion has no moment in its ground state, since its orbital moment, which is left out here, cancels its spin. r²SCAN also puts its one empty majority-spin 4f level at or just above the Fermi level, which closes any real gap or makes it far too narrow.", "The magnetic order is undecided, since the lowest states are too close to rank with confidence.", "A distortion to a lower symmetry strains the crystal by up to 0.7% and shifts atoms by up to 0.01 Å, which is averaged out in the structure that is given."]}, "run_times": {"this_property": ["Our DFT code, r²SCAN single point with Bader charges (9 atoms, 360 k-points, spin-polarised): 67 s on 16 vCPUs (Intel Xeon)."]}}